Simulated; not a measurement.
{"formula": "Cs2AgPuI6", "space_group": "C2/m", "property": "Bader charges", "method": {"name": "r²SCAN+U (U = 1 eV on Pu), with Bader's analysis of the density", "program": "our DFT code", "known_error": "In our tests on over 100 crystals, our DFT code's and VASP's mean charges of an element differed by 0.01 e in the median, and by about 0.3 e at most, in perchlorates, where our DFT code's match a calculation with all the electrons."}, "notes": ["A Bader charge is not an oxidation state: in a salt it's usually smaller, and in an alloy it also counts how the atoms share the space.", "Our own script averages the atoms' charges, and gives any maximum of the density on a bond between two like atoms of a non-metal or metalloid to those atoms.", "The values leave out spin–orbit coupling.", "The remaining notes are on the crystal's structure and ground state.", "An order of f orbitals can distort a crystal far more here than it really does.", "r²SCAN+U can choose the wrong magnetic order, or give one to a crystal that really has none."], "caution": "The crystal's structure or ground state is in some doubt; see the notes after the results.", "values": {"mean_charges_e": {"Cs": 0.87, "Ag": 0.37, "Pu": 1.76, "I": -0.64}, "mean_basin_volumes_Å3": {"Cs": 44.6, "Ag": 20.9, "Pu": 22.2, "I": 52.9}}, "structure": {"cell": {"a": 14.649, "b": 8.545, "c": 7.249, "beta": 94.56}, "sites": [["Cs", "4i", 0.3372, 0, 0.2528], ["Ag", "2a", 0, 0, 0], ["Pu", "2c", 0, 0, 0.5], ["I", "4i", 0.1682, 0, 0.7893], ["I", "8j", 0.0874, 0.2548, 0.2666]], "relaxed_in": "r²SCAN+U (U = 1 eV on Pu)", "starting_structure": "a calculated one from the Alexandria database"}, "ground_state": {"method": "r²SCAN+U", "program": "our DFT code", "energy_above_hull_meV_per_atom": 0, "magnetic_order": "antiferromagnetic", "kind_of_order_is_decided_in_this_method": false}, "notes_on_the_results": {"notes": ["The remaining notes are on the crystal's structure and ground state.", "The crystal's relaxation began in space group P-3m1 with 10 atoms in the primitive cell, and didn't keep that symmetry.", "The ground state's moments on plutonium are the spins alone, without the orbital moments that spin–orbit coupling brings. The real moments on plutonium, and their order, may be quite different, or they may vanish.", "The magnetic order is undecided, since the lowest states are too close to rank with confidence. The spins lie 7.2 Å or more apart and hardly couple, so they would be paramagnetic at all but the lowest temperatures."]}, "run_times": {"this_property": ["Our DFT code, r²SCAN+U single point with Bader charges (20 atoms, 48 k-points, spin-polarised): 1.8 min on 16 vCPUs (Intel Xeon)."]}}